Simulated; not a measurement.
{"series": "The residual resistivity of aluminides with Ni on sites of the other element, about 3 for each 100 of all the crystal's sites", "what_changes": "the host", "about": "These values are gathered from the members' own records, and the series may have further members that aren't given here. A pair of members is compared in the methods that have both. The methods disagree on it if two put it in opposite orders, each by more than any stated margin, and it's otherwise too close to tell if one is within that margin. Signs are counted likewise. A percentage is null where the mean size is within the margin. Agreement between methods doesn't show that they're right.", "quantities": [{"quantity": "the residual resistivity, in µΩ·cm", "methods_and_checks": ["The Kubo–Greenwood formula on plane-wave DFT in VASP, with our own extrapolation from an added scattering rate η to none, in three random supercells of about 200 sites, with their atoms at rest after relaxations by a learned potential and then PBEsol. The cells' scatter leaves a value unsure by several per cent or more, in all the methods alike, so close members' order is unsure. We didn't calculate whether a crystal would hold so much disorder. We compared about 680 of our results with about 3 defects for each 100 sites, in PBEsol, with the dilute limit by another method and program, which they needn't match exactly. In hosts with ample carriers, about 530 defects with no spin gave a median of 0.99 times that limit, with four fifths between 0.78 and 1.22 times, and all between 0.3 and 2.5. Another 70 weak scatterers, whose limit is under 5 µΩ·cm, gave 0.8 to 2.3 times, and 34 that were run with spin 0.2 to 1.9. In semimetals and other hosts with few carriers, 46 gave 0.1 to 3.3 times. That leaves out the cases that we call unresolved and ten whose guests lay in another place, and no larger amount was compared. The functionals share these errors, so their spread is no bound on them. This method narrowly passed its lab check on crystals. r²SCAN (or PBEsol, for three with moments) was off by a factor of 1.32 on average, where our limit for passing is 1.35, against the measured residual resistivities of 21 crystals with 2 to 26% of vacancies or solutes. It gave 0.6 to 1.3 times the measured value, but 3.5 times for one nitride whose perfect crystal is unstable. It put in the right order all ten pairs that differ only in amount, and whose measured values differ by over 20%. None had interstitials or exchanged atoms, and none was of NiAl, TiN, Ru, Mo, Rh or Ir."], "members": [{"member": "RhAl (CsCl type), with 2.8 for each 100 of all its sites, which is 6% of its Rh sites", "note": "In r²SCAN, PBEsol and LDA a higher range of η moves the value by over 20%.", "r²SCAN": 13.5, "PBEsol": 13.0, "LDA": 12.9}, {"member": "RuAl (CsCl type), with 2.8 for each 100 of all its sites, which is 6% of its Ru sites", "r²SCAN": 6.0, "PBEsol": 6.3, "LDA": 6.4}], "agreement": {"margin": 2.0, "all methods": {"on_each_member's_sign": {"agree": 2, "disagree": 0}, "on_each_pair's_order": {"agree": 1, "disagree": 0}}, "PBEsol against r²SCAN": {"on_each_member's_sign": {"agree": 2, "disagree": 0}, "on_each_pair's_order": {"agree": 1, "disagree": 0}, "mean_difference": -0.1, "mean_absolute_difference_as_percent_of_the_mean_size": 4.1, "mean_absolute_difference_in_changes_between_members_as_percent_of_their_mean_size": 10.7}, "LDA against r²SCAN": {"on_each_member's_sign": {"agree": 2, "disagree": 0}, "on_each_pair's_order": {"agree": 1, "disagree": 0}, "mean_difference": -0.1, "mean_absolute_difference_as_percent_of_the_mean_size": 5.1, "mean_absolute_difference_in_changes_between_members_as_percent_of_their_mean_size": 13.3}}}]}